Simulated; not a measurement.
{"formula": "Ag2TiSiO5", "space_group": "P4/nmm", "property": "refractive index and optical absorption", "method": {"name": "r²SCAN by independent particles, moved to HSE06's gap, without excitons, local fields, phonons or spin–orbit coupling", "program": "dft", "known_error": "In our tests on 54 crystals with direct gaps over 1.2 eV, it missed the refractive index measured below the gap by 3% on average, while Abbe numbers were about a quarter too high, and absorption near the edge was often only half the measured."}, "notes": ["The onsets share the error of HSE06's gap. In our tests on 25 oxides of early transition metals to which it gave 2 to 4 eV, HSE06 missed the measured gap, mostly an edge of absorption, by 0.4 eV on average, and was usually too wide.", "The remaining notes are on the crystal's structure and ground state.", "r²SCAN puts Cu's and Ag's filled d levels too high, so such a compound's gap is typically 0.8 to 1.5 eV too narrow, and can close."], "structure": {"origin_choice": 2, "cell": {"a": 6.473, "c": 5.462}, "sites": [["Ag", "4d", 0, 0, 0], ["Ti", "2c", 0.25, 0.25, 0.437], ["Si", "2b", 0.75, 0.25, 0.5], ["O", "2c", 0.25, 0.25, 0.7475], ["O", "8i", 0.25, 0.5427, 0.3303]], "relaxed_in": "r²SCAN", "starting_structure": "a calculated one from the Alexandria database"}, "values": {"refractive_index_at_long_wavelengths": 1.99, "electronic_permittivity": 3.96, "refractive_index_at_589_nm": 2.04, "refractive_index_at_589_nm_by_polarisation": {"across c": 1.99, "along c": 2.13}, "birefringence_at_long_wavelengths": 0.127, "birefringence_at_589_nm": 0.138, "abbe_number": 27, "onset_of_direct_absorption_at_1_per_μm_eV": 3.97, "onset_above_band_gap_eV": 0.93, "onset_of_direct_absorption_at_10_per_μm_eV": 4.67, "direct_absorption_at_589_nm_per_μm": 0, "efficiency_of_an_ideal_solar_cell_0.5_μm_thick_by_direct_absorption_percent": 0.0}, "ground_state": {"method": "r²SCAN", "program": "dft", "energy_above_hull_meV_per_atom": 37, "magnetic_order": "none"}, "notes_on_the_results": {"notes": ["Every transition is moved up by 1.19 eV, which makes the least direct gap 3.04 eV, as in HSE06. That is also its band gap.", "The transition across r²SCAN's least direct gap, at Γ, is forbidden or nearly so: its Kane energy 2|p|²/m is under 0.01 eV. The first transition at that point whose mean Kane energy is 1 eV or more lies 2.45 eV higher.", "Direct absorption that is under 1 per μm, but can still matter in a thick piece, begins at the least direct gap of 3.04 eV.", "Some polarisation reaches 1 per μm at 3.96 eV, and at 4.17 eV all of them do, a spread of 0.21 eV. By axis, it is first reached at 3.96 eV across c and 4.17 eV along c.", "Up to 10 eV, the mean ε₂, smoothed by 0.1 eV, has peaks of 3.8 at 5.9 eV and 5.1 at 9.0 eV.", "Sunlight (AM1.5G) offers 1.7 mA/cm² above the band gap of 3.04 eV, of which a film 500 nm thick on a mirror, with no reflection at its front, absorbs 0.0. With only the radiative loss of a perfect absorber with that gap, a film's efficiency would be 0.0%."]}, "run_times": {"this_property": ["HSE06 single point with band energies (18 atoms, 54 k-points, bands at 5 k-points): 26 s on 16 vCPUs (AMD EPYC).", "r²SCAN single point with independent-particle optics (18 atoms, 72 k-points, 36-point k-mesh for the optics, 145 bands, k·p interpolation between the k-points): 53 s on 4 vCPUs (AMD EPYC).", "r²SCAN single point with independent-particle optics (18 atoms, 72 k-points, 1 k-point for the optics, 36 empty bands): 14 s on 4 vCPUs (AMD EPYC).", "Together these used 11 vCPU-minutes."]}}